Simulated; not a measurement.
{"formula": "SnSe2", "space_group": "I-42d", "property": "second-order optical susceptibility", "method": {"name": "r²SCAN perturbation theory to third order, for the electrons at low frequency with the ions held, on the structure from r²SCAN+rVV10", "program": "The DFT code, with our own scripts for the figures over directions", "known_error": "In our tests on CdTe, ZnGeP₂, GaAs and ZnO, whose gaps in r²SCAN are under 1.5 eV, the largest entries were 1.2, 1.2, 1.35 and 3.2 times those measured with infrared light (ZnO's by Zu et al., arXiv:2304.14532), and a smaller entry was far rougher."}, "notes": ["The response has local fields but no excitons, and keeps r²SCAN's own gap, which is about 1.5 eV on its k-mesh, though a mesh can miss the band edges.", "d is half of χ⁽²⁾, in Voigt's notation with x, y and z along a, b and c. Symmetry, and Kleinman's at low frequency, gives the entries that aren't listed, and all change sign in the inverted crystal.", "A powder's d is Kurtz and Perry's root mean square over orientations, which ignores phase matching. The largest d is a size, without its sign.", "The values leave out spin–orbit coupling.", "The remaining notes are on the crystal's structure and ground state.", "The gap in r²SCAN+rVV10 is typically 20 to 30% too narrow, by our tests."], "structure": {"cell": {"a": 5.818, "c": 10.801}, "sites": [["Sn", "4a", 0, 0, 0], ["Se", "8d", 0.2739, 0.25, 0.125]], "relaxed_in": "r²SCAN+rVV10", "starting_structure": "a calculated one from the Alexandria database"}, "values": {"powder_d_pm_per_V": 60.9, "largest_d_with_pump_and_harmonic_polarised_alike_pm_per_V": 83.1, "light_polarised_for_that_d": "at θ = 55° from z and φ = 45° from x", "d_pm_per_V": {"d14": 72.0}, "refractive_indices_for_light_polarised": {"across c": 2.594, "along c": 2.731}, "miller_ratio_pm_per_V": 0.286}, "measured": ["Measured on SnSe2 (P-3m1): refractive index 3.26 (in the basal plane).", "Measured on SnSe2 (P-3m1): refractive index 2.88 (along c)."], "ground_state": {"method": "r²SCAN+rVV10", "program": "dft", "energy_above_hull_meV_per_atom": 67, "magnetic_order": "none"}, "notes_on_the_results": {"notes": ["Miller's ratio is the powder's d over the cube of the mean linear susceptibility. The run bounds its own numerical error at 0.03 pm/V in an entry of d.", "The remaining notes are on the crystal's structure and ground state.", "The crystal lies 67 meV per atom above another structure of this formula, a measured one (COD 1548807) in space group P-3m1."]}, "run_times": {"this_property": ["r²SCAN DFPT Raman tensors and χ⁽²⁾ with their ground state (6 atoms, 4×4×4 k-mesh, 7×7×7 k-mesh for the density and further k-points of its own for the field's response): 2.0 min on 16 vCPUs (AMD EPYC)."]}}